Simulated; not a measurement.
{"material": "amorphous Al₀.₆Mg₀.₄O₁.₃ on monolayer WS₂", "family": "amorphous insulators on monolayer channels", "design": {"channel": "WS2", "host": "Al", "guest": "Mg", "share": 0.4, "nitrogen": 0}, "what": "one periodic stack of amorphous Al₀.₆Mg₀.₄O₁.₃ and monolayer WS₂, with two interfaces", "formula": "Al36Mg24W12H8O82S24", "method": "A stack is periodic, with one perfect trigonal prismatic sheet of 12 formula units between the two faces of a film of the insulator. The film was melted and quenched alone by the learned potential PET-MAD, with every mass set to 25 u, and four hydrogens on each face, which extra anions balance (two H₂O in an oxide). Restraints kept it within 21 Å, the anions apart, and each hydrogen on an anion near its face. That potential, with D3's dispersion, laid the sheet on the film and set the stack's height. Then r²SCAN+rVV10 relaxed its atoms for up to about eight steps at Γ, and r²SCAN at one other k-point lined up the sheet and the film's middle by the potentials at their atoms. The insulator's edges are medians over 6 cells of the glass alone, which PET-MAD quenched and r²SCAN relaxed. They are from PBE0 with 1/ε∞ of exact exchange, in one snapshot of PET-MAD's zero-point and 300 K vibrations. The sheet is cut from the 2H crystal, as r²SCAN+rVV10 relaxes that. Its edges are the free sheet's in HSE06, each moved as spin–orbit coupling moves r²SCAN's. The code is our DFT code, but for the crystal, the spin–orbit shifts and the glass's ε∞, which are VASP's.", "check_against_measurements": {"summary": "This method failed its check, against 20 barriers for holes by photoemission on MoS₂ and WS₂ of one or more layers. A change of insulator was 1.31 eV off (root mean square), where 0.5 was allowed and predicting no change gives 1.28. The values were 1.0 eV off, and the worst, one each of TiO₂ and ZnO, 2.5 eV. Three changes of channel on silica were 0.95 eV off, against 0.57. Six conduction edges by internal photoemission were from 0.4 eV too low to 1.4 eV too high. These figures are from before hydrogen was tethered to the anions in the melt. The channel's gap, which the barrier for electrons subtracts, is unchecked, as are the density, the permittivity and the bonds.", "properties": {}}, "caveats": ["The barriers rest on the dipoles of the film's faces, which the potential and the assumed amount of hydrogen set, and the standard errors leave that out. The potential feels no long-range field, and nothing keeps a film unpolarised. So a stack's barriers are for the film's middle, between faces whose own can differ by 2 eV. An insulator that is grown on a sheet may meet it quite differently, and its screening of the sheet's gap isn't included.", "A stack has a gap if r²SCAN gives it over 0.3 eV at its one k-point. The others are averaged in, and the mean is unsound if they are the majority.", "By our own rule, a cell is partly crystallised if its cations' strongest Bragg peak is over half a perfect crystal's. Glassy ones have 0.15 to 0.4 of it, and some lie between.", "The hybrid's gaps of these glasses can miss those of real films by about 2 eV either way. Silica's is 9.9 eV against a measured 8.9 (Afanas'ev and Stesmans, 2000).", "The quick quench leaves defects in some films, such as molecules of water, or silicon with under four anions."], "against_photoemission": "This very pair wasn't compared. In the check's Al₂O₃ on monolayer WS₂, the barrier for holes is 0.32 eV above one group's measured value. This design may miss by another amount.", "this_stack": {"electron_barrier_ev": 1.407, "hole_barrier_ev": 3.363, "r2scan_gap_at_one_k_point_ev": 2.461}, "mean_of_all_stacks": {"electron_barrier_ev": 2.429, "hole_barrier_ev": 2.337, "percent_with_a_gap": 100.0}, "partly_crystallised": false, "strongest_bragg_peak_of_the_cations": 0.181, "closest_pair_across_without_hydrogen": {"atoms": "S–O", "angstrom": 2.79}, "hydrogens_on_no_anion": 0, "oxygens_with_two_or_more_hydrogens": 0, "quench_ps": 14.7, "structure_from_learned_potential": {"lattice_angstrom": [[10.97, 0.0, 0.0], [-5.485, 9.5, 0.0], [0.0, 0.0, 26.893]], "sites_fractional": [["W", 0.1695, 0.6682, 0.0563], ["S", 0.8364, 0.336, 0.9981], ["S", 0.8358, 0.3325, 0.1142], ["W", 0.3354, 0.0012, 0.0559], ["S", 0.0024, 0.6673, 0.9986], ["S", 0.0041, 0.6696, 0.1148], ["W", 0.1693, 0.1678, 0.0557], ["S", 0.8359, 0.8339, 0.9978], ["S", 0.8362, 0.8357, 0.1133], ["W", 0.3364, 0.5017, 0.056], ["S", 0.0029, 0.1686, 0.9973], ["S", 0.0029, 0.1686, 0.1131], ["W", 0.5023, 0.8349, 0.0554], ["S", 0.1699, 0.5018, 0.9981], ["S", 0.1696, 0.5009, 0.1141], ["W", 0.5035, 0.3355, 0.0565], ["S", 0.1694, 0.0011, 0.9977], ["S", 0.1695, 0.0023, 0.114], ["W", 0.6697, 0.6677, 0.0561], ["S", 0.3371, 0.3353, 0.9983], ["S", 0.3356, 0.3349, 0.1141], ["W", 0.836, 0.0019, 0.0552], ["S", 0.5033, 0.6676, 0.9977], ["S", 0.5032, 0.6692, 0.1138], ["W", 0.6694, 0.168, 0.0555], ["S", 0.3351, 0.8346, 0.9978], ["S", 0.3367, 0.8356, 0.1139], ["W", 0.8369, 0.5015, 0.0572], ["S", 0.5026, 0.1691, 0.998], ["S", 0.5028, 0.1678, 0.1138], ["W", 0.0035, 0.8351, 0.0561], ["S", 0.672, 0.5016, 0.9993], ["S", 0.6691, 0.502, 0.1149], ["W", 0.003, 0.3349, 0.0558], ["S", 0.6693, 0.0017, 0.9972], ["S", 0.6686, 0.0015, 0.1128], ["Al", 0.0898, 0.4322, 0.3777], ["O", 0.0669, 0.7808, 0.4645], ["Al", 0.5291, 0.532, 0.8464], ["O", 0.5509, 0.9359, 0.8339], ["O", 0.5565, 0.0884, 0.4895], ["Mg", 0.72, 0.9829, 0.7192], ["O", 0.8156, 0.1992, 0.8098], ["O", 0.1161, 0.7868, 0.3546], ["O", 0.8017, 0.7834, 0.6265], ["Al", 0.0394, 0.5076, 0.5956], ["O", 0.6312, 0.1484, 0.631], ["Al", 0.059, 0.9348, 0.4777], ["O", 0.4789, 0.9111, 0.5905], ["O", 0.6832, 0.6901, 0.4704], ["O", 0.3887, 0.3701, 0.5345], ["O", 0.8286, 0.6245, 0.5508], ["O", 0.3104, 0.6163, 0.2721], ["Al", 0.4462, 0.7203, 0.4222], ["O", 0.3737, 0.6689, 0.7634], ["Al", 0.2465, 0.1242, 0.3977], ["Al", 0.4542, 0.0438, 0.6191], ["O", 0.6084, 0.4597, 0.624], ["O", 0.0839, 0.8615, 0.5875], ["O", 0.1808, 0.7908, 0.2356], ["Al", 0.9864, 0.1457, 0.4393], ["Mg", 0.5771, 0.9901, 0.2841], ["O", 0.6794, 0.9943, 0.372], ["O", 0.5176, 0.2496, 0.7135], ["O", 0.3205, 0.3044, 0.6274], ["O", 0.8539, 0.5934, 0.4123], ["Al", 0.1631, 0.1349, 0.2756], ["O", 0.1131, 0.4004, 0.5913], ["O", 0.7664, 0.378, 0.4723], ["Mg", 0.3488, 0.1729, 0.8107], ["Mg", 0.355, 0.9883, 0.4794], ["Al", 0.7456, 0.4733, 0.5866], ["Al", 0.4422, 0.0622, 0.7257], ["Al", 0.6877, 0.2424, 0.5163], ["O", 0.5496, 0.6836, 0.3808], ["Al", 0.6936, 0.0512, 0.5935], ["O", 0.3713, 0.1215, 0.5915], ["Al", 0.9306, 0.3527, 0.7818], ["O", 0.8025, 0.6062, 0.726], ["O", 0.6846, 0.6098, 0.8112], ["Al", 0.7187, 0.4015, 0.4114], ["O", 0.9659, 0.2463, 0.3901], ["Al", 0.3064, 0.8997, 0.3659], ["Al", 0.1723, 0.599, 0.7778], ["O", 0.6178, 0.3236, 0.5543], ["O", 0.1915, 0.1682, 0.8474], ["O", 0.3275, 0.0251, 0.4099], ["O", 0.6771, 0.9031, 0.5506], ["Mg", 0.1754, 0.0777, 0.6098], ["Mg", 0.0071, 0.9205, 0.3449], ["O", 0.9779, 0.5332, 0.7972], ["Mg", 0.6148, 0.7782, 0.6103], ["O", 0.813, 0.8024, 0.3694], ["O", 0.6781, 0.7816, 0.7365], ["Mg", 0.6819, 0.6097, 0.6723], ["O", 0.3543, 0.5604, 0.4555], ["O", 0.5072, 0.503, 0.716], ["Al", 0.3179, 0.9699, 0.247], ["O", 0.8689, 0.4542, 0.622], ["Al", 0.261, 0.2435, 0.4929], ["O", 0.8617, 0.3785, 0.7237], ["Mg", 0.3564, 0.7679, 0.6463], ["Mg", 0.8992, 0.5742, 0.4917], ["O", 0.3726, 0.928, 0.3054], ["Al", 0.7426, 0.8701, 0.4925], ["Al", 0.4946, 0.6543, 0.7242], ["Al", 0.7986, 0.1778, 0.3538], ["Al", 0.2096, 0.4424, 0.296], ["O", 0.0812, 0.5481, 0.4216], ["O", 0.117, 0.4138, 0.7793], ["O", 0.2481, 0.4368, 0.3605], ["O", 0.0778, 0.963, 0.6741], ["O", 0.2238, 0.065, 0.5016], ["Al", 0.6794, 0.839, 0.349], ["O", 0.1672, 0.678, 0.6205], ["Al", 0.4796, 0.8209, 0.5321], ["O", 0.5498, 0.4845, 0.905], ["O", 0.0942, 0.2363, 0.4917], ["Al", 0.4606, 0.3116, 0.587], ["O", 0.487, 0.013, 0.2231], ["Mg", 0.197, 0.5892, 0.4831], ["O", 0.7976, 0.1935, 0.5515], ["O", 0.8284, 0.0347, 0.2006], ["Al", 0.8327, 0.0193, 0.264], ["Al", 0.7134, 0.6506, 0.4082], ["Al", 0.6345, 0.099, 0.8064], ["O", 0.45, 0.6526, 0.5593], ["O", 0.4696, 0.6877, 0.6623], ["O", 0.7328, 0.9738, 0.6446], ["O", 0.5627, 0.2187, 0.8209], ["O", 0.2421, 0.7373, 0.8223], ["O", 0.3557, 0.7934, 0.3966], ["Mg", 0.3113, 0.462, 0.5945], ["O", 0.1876, 0.3001, 0.2648], ["O", 0.4547, 0.6496, 0.8572], ["O", 0.79, 0.1433, 0.2905], ["Mg", 0.1609, 0.7616, 0.5531], ["O", 0.7216, 0.27, 0.3772], ["O", 0.3153, 0.7983, 0.5092], ["Al", 0.0624, 0.0261, 0.7335], ["Al", 0.9037, 0.9768, 0.6506], ["O", 0.2023, 0.0971, 0.3367], ["O", 0.9181, 0.0419, 0.7134], ["O", 0.3137, 0.0082, 0.7715], ["O", 0.1116, 0.692, 0.7262], ["Mg", 0.4091, 0.4584, 0.3963], ["Mg", 0.6431, 0.0284, 0.44], ["Mg", 0.7132, 0.3039, 0.6753], ["O", 0.9768, 0.0096, 0.2863], ["O", 0.0588, 0.0301, 0.4218], ["Al", 0.0403, 0.6818, 0.4076], ["O", 0.9959, 0.0744, 0.5984], ["O", 0.5937, 0.052, 0.7415], ["Mg", 0.591, 0.4269, 0.7644], ["O", 0.9823, 0.8675, 0.774], ["O", 0.6685, 0.8679, 0.286], ["O", 0.2141, 0.1905, 0.7446], ["Mg", 0.1496, 0.8324, 0.7873], ["Al", 0.9317, 0.5597, 0.7365], ["O", 0.8192, 0.0329, 0.4604], ["O", 0.3193, 0.2783, 0.4314], ["O", 0.911, 0.8881, 0.5153], ["O", 0.5967, 0.464, 0.4004], ["O", 0.2526, 0.0785, 0.2379], ["O", 0.0462, 0.5625, 0.5318], ["Al", 0.4173, 0.7723, 0.8213], ["O", 0.073, 0.4834, 0.3168], ["Mg", 0.1311, 0.8167, 0.6616], ["Mg", 0.2125, 0.3119, 0.798], ["O", 0.5566, 0.8355, 0.4698], ["O", 0.4222, 0.385, 0.8088], ["Mg", 0.3685, 0.3058, 0.6967], ["Mg", 0.9934, 0.2203, 0.5569], ["Mg", 0.1766, 0.6819, 0.2935], ["O", 0.3571, 0.9452, 0.6722], ["Al", 0.7973, 0.7383, 0.7686], ["Al", 0.9074, 0.8002, 0.5722], ["Mg", 0.4956, 0.5635, 0.5032], ["H", 0.5273, 0.0629, 0.1927], ["H", 0.395, 0.6541, 0.2529], ["H", 0.8433, 0.9694, 0.1815], ["H", 0.1205, 0.7671, 0.207], ["H", 0.4721, 0.6743, 0.8922], ["H", 0.1134, 0.1014, 0.8667], ["H", 0.6045, 0.2717, 0.8509], ["H", 0.469, 0.4177, 0.9236]]}, "structure_after_r2scan": {"lattice_angstrom": [[10.97, 0.0, 0.0], [-5.485, 9.5, 0.0], [0.0, 0.0, 26.893]], "sites_fractional": [["W", 0.1797, 0.6647, 0.0509], ["S", 0.8468, 0.3325, 0.9927], ["S", 0.8459, 0.3294, 0.1095], ["W", 0.3457, 0.9977, 0.0505], ["S", 0.0122, 0.6639, 0.9929], ["S", 0.0142, 0.6657, 0.1097], ["W", 0.1788, 0.1639, 0.0511], ["S", 0.846, 0.831, 0.9926], ["S", 0.8462, 0.8317, 0.1089], ["W", 0.3459, 0.498, 0.051], ["S", 0.0129, 0.1647, 0.9923], ["S", 0.0129, 0.1646, 0.1091], ["W", 0.5124, 0.8316, 0.0502], ["S", 0.1794, 0.4979, 0.9925], ["S", 0.1795, 0.498, 0.1094], ["W", 0.5136, 0.3322, 0.0513], ["S", 0.1788, 0.9977, 0.9924], ["S", 0.1797, 0.9977, 0.1093], ["W", 0.6795, 0.6641, 0.051], ["S", 0.3452, 0.3302, 0.9935], ["S", 0.3456, 0.3312, 0.1095], ["W", 0.8457, 0.9985, 0.0506], ["S", 0.5129, 0.6642, 0.9924], ["S", 0.5127, 0.6655, 0.109], ["W", 0.6794, 0.1645, 0.0504], ["S", 0.3452, 0.8309, 0.992], ["S", 0.3466, 0.8316, 0.109], ["W", 0.8467, 0.4979, 0.052], ["S", 0.5127, 0.1657, 0.9923], ["S", 0.5128, 0.1641, 0.1089], ["W", 0.0132, 0.8314, 0.0509], ["S", 0.6824, 0.4982, 0.9937], ["S", 0.6795, 0.4983, 0.11], ["W", 0.0131, 0.3311, 0.0509], ["S", 0.6795, 0.9983, 0.9918], ["S", 0.6775, 0.9975, 0.1083], ["Al", 0.0873, 0.4319, 0.3791], ["O", 0.0634, 0.7806, 0.4655], ["Al", 0.5265, 0.5343, 0.8469], ["O", 0.5445, 0.9404, 0.8368], ["O", 0.5547, 0.0887, 0.4902], ["Mg", 0.7175, 0.984, 0.7202], ["O", 0.8125, 0.201, 0.8117], ["O", 0.1151, 0.7857, 0.3553], ["O", 0.8006, 0.7854, 0.6284], ["Al", 0.0359, 0.5074, 0.5969], ["O", 0.6289, 0.1485, 0.6322], ["Al", 0.0562, 0.9347, 0.4789], ["O", 0.4759, 0.9106, 0.5917], ["O", 0.6824, 0.6916, 0.4711], ["O", 0.3854, 0.3696, 0.5355], ["O", 0.8243, 0.6257, 0.5523], ["O", 0.305, 0.6172, 0.2733], ["Al", 0.4434, 0.7193, 0.4233], ["O", 0.3719, 0.6716, 0.7655], ["Al", 0.2432, 0.1231, 0.3985], ["Al", 0.4521, 0.044, 0.6204], ["O", 0.6043, 0.4608, 0.6248], ["O", 0.0815, 0.8615, 0.5889], ["O", 0.1796, 0.795, 0.2385], ["Al", 0.9838, 0.1452, 0.4401], ["Mg", 0.5773, 0.9921, 0.2856], ["O", 0.6775, 0.9963, 0.3723], ["O", 0.5134, 0.2495, 0.7146], ["O", 0.3176, 0.304, 0.6285], ["O", 0.8526, 0.5943, 0.4124], ["Al", 0.1613, 0.1359, 0.2764], ["O", 0.1102, 0.4008, 0.5916], ["O", 0.7639, 0.3792, 0.4729], ["Mg", 0.3454, 0.1751, 0.8112], ["Mg", 0.3531, 0.9906, 0.4816], ["Al", 0.742, 0.4738, 0.5877], ["Al", 0.4391, 0.0627, 0.7271], ["Al", 0.6852, 0.2436, 0.517], ["O", 0.548, 0.6849, 0.3817], ["Al", 0.6915, 0.0524, 0.5944], ["O", 0.3692, 0.1215, 0.5927], ["Al", 0.9277, 0.3547, 0.7838], ["O", 0.8007, 0.6078, 0.7273], ["O", 0.6832, 0.6109, 0.8126], ["Al", 0.7173, 0.4033, 0.4118], ["O", 0.9636, 0.2457, 0.3909], ["Al", 0.3055, 0.8998, 0.3674], ["Al", 0.1699, 0.6011, 0.7796], ["O", 0.6152, 0.3243, 0.5551], ["O", 0.1927, 0.1732, 0.8504], ["O", 0.3227, 0.0232, 0.4116], ["O", 0.6742, 0.9031, 0.5516], ["Mg", 0.1732, 0.0782, 0.6108], ["Mg", 0.0046, 0.9197, 0.3448], ["O", 0.9742, 0.5347, 0.799], ["Mg", 0.6127, 0.7803, 0.6118], ["O", 0.8111, 0.8033, 0.3697], ["O", 0.6763, 0.7833, 0.7388], ["Mg", 0.6782, 0.6097, 0.6735], ["O", 0.3523, 0.5598, 0.457], ["O", 0.5051, 0.5048, 0.7174], ["Al", 0.3189, 0.9741, 0.2494], ["O", 0.8655, 0.4549, 0.6233], ["Al", 0.2585, 0.244, 0.4936], ["O", 0.8595, 0.38, 0.7254], ["Mg", 0.3531, 0.7681, 0.6481], ["Mg", 0.8953, 0.5761, 0.4929], ["O", 0.3757, 0.9353, 0.3076], ["Al", 0.7409, 0.8706, 0.4937], ["Al", 0.493, 0.6564, 0.7262], ["Al", 0.7976, 0.1798, 0.3539], ["Al", 0.2061, 0.4431, 0.2972], ["O", 0.079, 0.5477, 0.423], ["O", 0.1142, 0.4163, 0.7813], ["O", 0.2457, 0.4377, 0.3615], ["O", 0.0774, 0.9652, 0.6757], ["O", 0.2202, 0.0657, 0.5032], ["Al", 0.6772, 0.8399, 0.3496], ["O", 0.164, 0.6775, 0.6222], ["Al", 0.4772, 0.8206, 0.5333], ["O", 0.5417, 0.477, 0.9047], ["O", 0.0921, 0.2378, 0.4922], ["Al", 0.4578, 0.3112, 0.5882], ["O", 0.4863, 0.0149, 0.2246], ["Mg", 0.1941, 0.5882, 0.4849], ["O", 0.7947, 0.1943, 0.5523], ["O", 0.8265, 0.0316, 0.2002], ["Al", 0.8307, 0.0188, 0.2638], ["Al", 0.7118, 0.652, 0.4089], ["Al", 0.6314, 0.1019, 0.8081], ["O", 0.4479, 0.6521, 0.5606], ["O", 0.4704, 0.6932, 0.6646], ["O", 0.7314, 0.976, 0.6457], ["O", 0.5624, 0.2254, 0.821], ["O", 0.2384, 0.7372, 0.8246], ["O", 0.3529, 0.7916, 0.3973], ["Mg", 0.3076, 0.4596, 0.5946], ["O", 0.186, 0.3012, 0.2661], ["O", 0.4548, 0.6533, 0.8588], ["O", 0.7904, 0.1441, 0.2908], ["Mg", 0.1587, 0.7614, 0.5549], ["O", 0.7228, 0.2746, 0.3767], ["O", 0.3128, 0.7982, 0.5107], ["Al", 0.0599, 0.0272, 0.7349], ["Al", 0.9019, 0.9791, 0.6519], ["O", 0.1995, 0.0967, 0.3375], ["O", 0.916, 0.043, 0.7147], ["O", 0.3117, 0.0091, 0.7733], ["O", 0.1104, 0.693, 0.7282], ["Mg", 0.407, 0.4579, 0.397], ["Mg", 0.6406, 0.0273, 0.4409], ["Mg", 0.7125, 0.3042, 0.6764], ["O", 0.9752, 0.009, 0.2859], ["O", 0.0565, 0.03, 0.4231], ["Al", 0.0388, 0.6819, 0.4088], ["O", 0.9944, 0.0758, 0.5996], ["O", 0.591, 0.0534, 0.7433], ["Mg", 0.5886, 0.4271, 0.7659], ["O", 0.9803, 0.8687, 0.7755], ["O", 0.6672, 0.8686, 0.2865], ["O", 0.2112, 0.1913, 0.747], ["Mg", 0.1477, 0.8339, 0.7897], ["Al", 0.9298, 0.5611, 0.738], ["O", 0.8165, 0.0321, 0.461], ["O", 0.3171, 0.2775, 0.4321], ["O", 0.909, 0.8893, 0.5168], ["O", 0.595, 0.4658, 0.4014], ["O", 0.2527, 0.0811, 0.2388], ["O", 0.0422, 0.5633, 0.5332], ["Al", 0.4145, 0.7752, 0.8234], ["O", 0.0679, 0.4809, 0.3182], ["Mg", 0.1286, 0.8179, 0.663], ["Mg", 0.2096, 0.3141, 0.8001], ["O", 0.5534, 0.8348, 0.4709], ["O", 0.419, 0.3882, 0.8092], ["Mg", 0.3647, 0.3073, 0.6981], ["Mg", 0.9904, 0.2202, 0.5576], ["Mg", 0.1691, 0.6794, 0.2952], ["O", 0.3543, 0.9462, 0.6736], ["Al", 0.7957, 0.7393, 0.77], ["Al", 0.905, 0.8014, 0.5737], ["Mg", 0.4952, 0.5636, 0.5044], ["H", 0.5273, 0.0636, 0.1941], ["H", 0.3902, 0.6566, 0.2543], ["H", 0.844, 0.9666, 0.182], ["H", 0.112, 0.7806, 0.2132], ["H", 0.4704, 0.6758, 0.894], ["H", 0.1162, 0.1078, 0.8707], ["H", 0.6017, 0.2771, 0.8515], ["H", 0.457, 0.3994, 0.9179]]}, "definitions": "The barrier for holes is the channel's valence edge less the insulator's, and that for electrons is the insulator's conduction edge less the channel's. By our own rule, the glass's valence edge passes over one filled level for every 20 anions, which in oxides usually puts it 0.2 to 0.7 eV under the highest, and with nitrogen can put it further. Its conduction edge passes over up to as many empty levels that are spread over fewer than ten atoms.", "run_times": ["r²SCAN and HSE06 on the channel in our DFT code, 2 runs (3 to 12 atoms): 22 to 28 s each on 16 vCPUs (AMD EPYC, Intel Xeon).", "melt, quench and vibrations of the glass with PET-MAD, 6 runs (131 atoms): 1,795 to 3,274 s each on 4 vCPUs (AMD EPYC, Intel Xeon).", "r²SCAN relaxation of the glass in our DFT code, 6 runs (131 atoms): 74 to 202 s each on 16 vCPUs (AMD EPYC, Intel Xeon).", "levels of the glass in our DFT code, once with HSE06 and twice with dielectric-dependent PBE0, 6 runs (131 atoms): 227 to 406 s each on 16 vCPUs (AMD EPYC).", "melt and quench of the film with PET-MAD, 16 runs (150 atoms): 1,201 to 4,047 s each on 4 vCPUs (AMD EPYC, Intel Xeon).", "relaxation of the sheet on the film with PET-MAD and D3, 16 runs (186 atoms): 597 to 1,230 s each on 4 vCPUs (AMD EPYC).", "r²SCAN+rVV10 relaxation of the stack in our DFT code, 16 runs (186 atoms): 49 to 216 s each on 16 vCPUs (AMD EPYC, Intel Xeon)."]}